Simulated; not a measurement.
{"formula": "Sc2SbO", "space_group": "Pmmn", "property": "relaxed structure and formation energy", "method": {"name": "r²SCAN", "program": "dft", "known_error": "On compounds other than oxides and halides in our tests, it missed measured formation enthalpies by 0.06 eV per atom and volumes by 1.6% on average. Its competing phases and elements may have used any of our builds. Put on one zero, their energies agreed within 0.13 meV per atom in nine of ten, but about one magnetic run in fifty ended in another state."}, "notes": ["A learned potential took the relaxation's first steps, and DFT finished it. No distortion of lower symmetry was looked for, except any that an order of spins or orbitals brings, so the crystal may be unstable against one.", "The values with spin–orbit coupling rest on a further run, with no atom moved. All the others leave it out.", "The hull is built from a list of measured and predicted phases of these elements, in the same method. Most of those were relaxed by a learned potential and then loosely by DFT, which in a few left the potential's cell as it was.", "In our tests the cohesive energies of 22 transition metals missed by 0.4 eV per atom on average, and a compound carries its elements' errors in proportion.", "The states at the Fermi level are averaged over about 0.1 eV.", "A label such as Sc1 counts that element's sites, in the structure's order.", "The formation energy is relative to hcp Sc (ferromagnetic in r²SCAN, unlike the real metal; the moments lower that metal by about 40 meV per Sc atom), rhombohedral Sb and O₂ molecules.", "Our list of phases has no other structure of this formula, so none was compared."], "structure": {"origin_choice": 2, "cell": {"a": 4.137, "b": 4.201, "c": 8.295}, "sites": [["Sc", "2a", 0.25, 0.25, 0.1664], ["Sc", "2b", 0.25, 0.75, 0.4939], ["Sb", "2a", 0.25, 0.25, 0.8107], ["O", "2a", 0.25, 0.25, 0.4297]], "relaxed_in": "r²SCAN", "before_relaxation": {"source": "a calculated one from the Alexandria database", "space_group": "Pmmn", "origin_choice": 2, "cell": {"a": 4.104, "b": 4.273, "c": 8.353}, "sites": [["Sc", "2a", 0.25, 0.25, 0.1666], ["Sc", "2b", 0.25, 0.75, 0.483], ["Sb", "2a", 0.25, 0.25, 0.8123], ["O", "2a", 0.25, 0.25, 0.4307]]}}, "values": {"formation_energy_eV_per_atom": -2.167, "energy_above_hull_meV_per_atom": 45, "cohesive_energy_eV_per_atom": 5.53, "band_gap_eV": 0.0, "states_at_fermi_level_per_eV_per_atom": 0.4, "unenhanced_sommerfeld_coefficient_mJ_per_K2_per_mol_of_atoms": 0.95, "density_g_per_cm3": 5.24, "volume_Å3_per_atom": 18.02, "magnetic_order": "none", "formation_energy_with_spin_orbit_eV_per_atom": -2.167, "band_gap_with_spin_orbit_eV": 0.0, "states_at_fermi_level_with_spin_orbit_per_eV_per_atom": 0.4, "dimensions_of_bonding": 3, "is_polar": false, "nearest_neighbours_Å": {"Sc–O": 2.16, "Sc–Sb": 2.95}, "neighbours": {"Sc1": "1 O at 2.18 Å, 5 Sb at 2.95 Å and 4 Sc (2 at 3.43 and 2 at 3.50 Å)", "Sc2": "4 O (2 at 2.16 and 2 at 2.17 Å), 8 Sc (4 at 2.95, 2 at 3.43 and 2 at 3.50 Å) and 4 Sb (2 at 3.27 and 2 at 3.36 Å)", "Sb": "9 Sc (5 at 2.95, 2 at 3.27 and 2 at 3.36 Å)", "O": "5 Sc (2 at 2.16, 2 at 2.17 and 1 at 2.18 Å) [OSc₅ square pyramid]"}, "lowest_mixture_of_other_formulas": [{"formula": "Sc2O3", "space_group": "Ia-3", "share_of_atoms": 0.417, "formation_energy_eV_per_atom": -3.857, "structure_is_from": "the Materials Project"}, {"formula": "Sc5Sb3", "space_group": "Pnma", "share_of_atoms": 0.333, "formation_energy_eV_per_atom": -0.973, "structure_is_from": "the Materials Project"}, {"formula": "ScSb", "space_group": "Fm-3m", "share_of_atoms": 0.25, "formation_energy_eV_per_atom": -1.121, "structure_is_from": "the Materials Project"}], "energy_above_that_mixture_meV_per_atom": 45}, "notes_on_the_results": {"notes": ["Through its 1 O, Sc1 shares corners with 4 Sc (Sc–O–Sc 104 to 107°). Through its 4 O, Sc2 shares edges with 4 Sc, and corners with 8 Sc (Sc–O–Sc 104 to 152°). That count leaves out Sb.", "No lower state came from starting with parallel spins."]}, "run_times": {"relaxation_and_ground_state": ["The learned potential PET-MAD, first guess at the structure, which DFT may not use (8 atoms): 15 s on 4 vCPUs (Intel Xeon).", "r²SCAN single point, 4 runs (8 atoms): from 8 s (216 k-points, light settings) to 13 s (216 k-points, spin-polarised, light settings) on 4 vCPUs (Intel Xeon), summing to 44 s.", "r²SCAN relaxation, 2 runs (8 atoms): 57 s (600 k-points, 7 steps) and 69 s (280 k-points, 15 steps) on 4 vCPUs (Intel Xeon).", "r²SCAN single point with band energies (8 atoms, 294 k-points, bands at 282 k-points): 73 s on 4 vCPUs (AMD EPYC 7R43).", "r²SCAN single point with density of states (8 atoms, 128 k-points, 1,024-point k-mesh for the density of states): 12 s on 4 vCPUs (Intel Xeon 6975P-C).", "r²SCAN+SOC single point with density of states (8 atoms, 128 k-points, 1,024-point k-mesh for the density of states): 22 s on 16 vCPUs (AMD EPYC).", "Together these used 24 vCPU-minutes."]}}